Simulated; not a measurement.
{"formula": "KU(PO4)2", "space_group": "R-3", "property": "Bader charges", "method": {"name": "r²SCAN+U (U = 1 eV on uranium), with Bader's analysis of the density", "program": "our DFT code", "known_error": "In our tests on over 100 crystals, our DFT code's and VASP's mean charges of an element differed by 0.01 e in the median, and by about 0.3 e at most, in perchlorates, where our DFT code's match a calculation with all the electrons."}, "notes": ["Sites are numbered by element in the order of the structure's list, and are given only where an element's atoms differ by 0.05 e or more.", "A Bader charge is not an oxidation state: in a salt it's usually smaller, and in an alloy it also counts how the atoms share the space.", "Our own script averages the atoms' charges, and gives any maximum of the density on a bond between two like atoms of a non-metal or metalloid to those atoms.", "The values leave out spin–orbit coupling.", "The remaining notes are on the crystal's structure and ground state.", "The ground state's moments on uranium are the spins alone, without the orbital moments that spin–orbit coupling brings. The real moments on uranium, and their order, may be quite different, or they may vanish.", "In our tests on UO₂, CeO₂ and CeF₃, the gap in r²SCAN+U was about 1 to 3 eV too narrow (against the measured gaps in Chen and Kaltsoyannis, J. Phys. Chem. C 126, 11426, 2022; Lukens et al., Chemical Science, 2023; and Itoh et al., Journal of Luminescence, 2009).", "With spin–orbit coupling a gap in r²SCAN+U is usually too narrow, so it needn't be nearer the real one than the gap without.", "r²SCAN+U can choose the wrong magnetic order, or give one to a crystal that really has none."], "caution": "The crystal's structure or ground state is in some doubt; see the notes after the results.", "structure": {"cell": {"a": 5.09, "c": 24.52}, "sites": [["K", "3a", 0, 0, 0], ["U", "3b", 0, 0, 0.5], ["P", "6c", 0, 0, 0.2439], ["O", "6c", 0, 0, 0.304], ["O", "18f", 0.0363, 0.4002, 0.8853]], "relaxed_in": "r²SCAN+U (U = 1 eV on uranium)", "starting_structure": "a calculated one, made by putting other elements into a structure from the Materials Project or the Crystallography Open Database and relaxing it with the learned potential PET-OMat"}, "values": {"mean_charges_e": {"K": 0.92, "U": 3.03, "P": 3.86, "O": -1.46}, "charges_of_unlike_sites_e": {"O1": -1.53, "O2": -1.43}, "mean_basin_volumes_Å3": {"K": 22.4, "U": 15.4, "P": 3.0, "O": 17.4}}, "ground_state": {"method": "r²SCAN+U", "program": "our DFT code", "energy_above_hull_meV_per_atom": 10, "magnetic_order": "ferromagnetic", "kind_of_order_is_decided_in_this_method": false}, "notes_on_the_results": {"notes": ["The remaining notes are on the crystal's structure and ground state.", "The magnetic order is undecided, since the lowest states are too close to rank with confidence."]}, "run_times": {"this_property": ["Our DFT code, r²SCAN+U single point with Bader charges (12 atoms, 242 k-points, spin-polarised): 12 s on 16 vCPUs (AMD EPYC)."]}}